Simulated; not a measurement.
{"formula": "FeAuZn", "space_group": "P4/nmm", "property": "altermagnetism and spin splitting", "method": {"name": "r²SCAN", "program": "dft", "known_error": "Its classing of a given order agreed with a second analysis for all 137 antiferromagnets in our tests, so it is as sure as the calculated order and structure."}, "notes": ["The values leave out spin–orbit coupling.", "The remaining notes are on the crystal's structure and ground state.", "r²SCAN puts the magnetic metals Cr, Fe and Co too low in energy beside many of their compounds, so one that has been made can seem unstable, most of all where that element is among its competing phases.", "r²SCAN can give a metal moments that are too large, or that the real one lacks, and can choose the wrong order."], "values": {"is_altermagnet": false, "largest_spin_moment_within_a_sphere_μB": 2.83}, "structure": {"origin_choice": 2, "cell": {"a": 3.068, "c": 9.199}, "sites": [["Fe", "2c", 0.25, 0.25, 0.0618], ["Au", "2c", 0.25, 0.25, 0.3896], ["Zn", "2c", 0.25, 0.25, 0.7785]], "relaxed_in": "r²SCAN", "starting_structure": "a calculated one from the Alexandria database"}, "ground_state": {"method": "r²SCAN", "program": "dft", "energy_above_hull_meV_per_atom": 89, "magnetic_order": "antiferromagnetic"}, "notes_on_the_results": {"notes": ["In the calculated order, spins are parallel out to 7.90 Å, and opposed in all of the Fe–Fe pairs at 8.35 Å and in none at 8.68 Å. The real crystal's pattern can be another.", "It isn't an altermagnet, since a translation takes one spin's atoms to the other's, which makes the two spins' bands the same at every k-point. None of the orders that were searched is one."]}}